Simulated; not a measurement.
{"formula": "LaRhSbO6", "space_group": "P312", "property": "electronic permittivity and Born charges", "method": {"name": "HSE06 perturbation theory, with the ions held, on the structure from r²SCAN, in its magnetic order and averaged over that order's domains", "program": "dft", "known_error": "In our tests of HSE06 on 15 magnetic insulators, beside four in which it gave no value or didn't finish, the electronic permittivity was typically 6% from the measured one, and no crystal's mean error was much over 10%, except in two compounds of Eu, whose values were 20 and 51% too high, but no tested crystal had a moment on a 4d or 5d metal."}, "notes": ["The indices and the reflectance, at normal incidence, hold well below the gap and above the vibrations, and the polarisability is by Clausius and Mossotti's relation. A single permittivity is a mean over directions, and the single index and the reflectance follow from the mean electronic permittivity. The principal indices are listed lowest first, and the birefringence is their spread.", "Tensors have x along a and y in the plane of a and b, and a Born tensor is that of the atom at its site's listed position, with a row for each direction of the field.", "The structure's stability wasn't tested in HSE06.", "The values leave out spin–orbit coupling.", "The remaining notes are on the crystal's structure and ground state.", "The magnetic orders were compared without spin–orbit coupling, which is strong on Rh, and can change which is lowest.", "r²SCAN can choose the wrong magnetic order, or give one to a crystal that really has none."], "caution": "Some of these results are doubtful; see the notes after them.", "structure": {"cell": {"a": 5.247, "c": 5.215}, "sites": [["La", "1a", 0, 0, 0], ["Rh", "1d", "1/3", "2/3", 0.5], ["Sb", "1f", "2/3", "1/3", 0.5], ["O", "6l", -0.0002, 0.3676, 0.2896]], "relaxed_in": "r²SCAN", "starting_structure": "a calculated one, made by putting other elements into a structure from the Materials Project or the Crystallography Open Database and relaxing it with the learned potential PET-OMat"}, "values": {"electronic_permittivity": 4.55, "refractive_index": 2.13, "principal_refractive_indices": [1.974, 2.209, 2.209], "birefringence": 0.235, "reflectance_below_the_gap": 0.131, "electronic_polarisability_Å3_per_formula_unit": 16.1, "electronic_permittivity_tensor": [[4.88, 0, 0], [0, 4.88, 0], [0, 0, 3.9]], "born_charges_e": [{"site": "La", "mean": 4.68, "tensor": [[4.18, 0, 0], [0, 4.18, 0], [0, 0, 5.67]]}, {"site": "Rh", "mean": 3.52, "tensor": [[4.01, 0, 0], [0, 4.01, 0], [0, 0, 2.53]]}, {"site": "Sb", "mean": 4.72, "tensor": [[5.79, 0, 0], [0, 5.79, 0], [0, 0, 2.58]]}, {"site": "O", "mean": -2.15, "tensor": [[-2.24, -0.42, 0.05], [-0.54, -2.42, -0.91], [0.19, -0.95, -1.8]]}]}, "ground_state": {"method": "r²SCAN", "program": "dft", "energy_above_hull_meV_per_atom": 41, "magnetic_order": "ferromagnetic", "kind_of_order_is_decided_in_this_method": false}, "notes_on_the_results": {"notes": ["Where the gap without exact exchange is narrow or closed, as it is here, HSE06's electronic permittivity can be far off.", "The remaining notes are on the crystal's structure and ground state.", "The magnetic order is undecided, since the lowest states are too close to rank with confidence.", "A distortion to a lower symmetry strains the crystal by up to 1.2% and shifts atoms by up to 0.05 Å, which is averaged out in the structure that is given.", "Without a U, the gap in r²SCAN of a compound with moments on an open d shell can be several times too narrow."]}, "run_times": {"this_property": ["HSE06 single point (9 atoms, 72 k-points, spin-polarised): 40 s on 16 vCPUs (Intel Xeon).", "HSE06 DFPT permittivity and Born charges with their ground state (9 atoms, 72 k-points, further k-points of its own for the field's response, spin-polarised): 7.0 min on 32 vCPUs (Intel Xeon).", "Together these used 3.9 vCPU-hours."]}}